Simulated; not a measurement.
{"formula": "Cs2MnZrS4", "space_group": "Fddd", "property": "magnetic ground state among collinear orders", "method": {"name": "r²SCAN+rVV10", "program": "dft", "known_error": "On insulators without a U in our tests, it told rightly whether a magnet has a net moment or is an antiferromagnet in 124 of 135, missed measured ordered moments by 0.4 μB on average, and gave an order to 9 of 22 that really have none. Its competing phases and elements may have used any of our builds. Put on one zero, their energies agreed within 0.13 meV per atom in nine of ten, but about one magnetic run in fifty ended in another state."}, "notes": ["The moments are spins alone, and a site's is that within a sphere whose radius is about 0.4 of its atom's shortest bond.", "Without a U, the gap in r²SCAN+rVV10 of a compound with moments on an open d shell can be several times too narrow."], "caution": "Some of these results are doubtful; see the notes after them.", "structure": {"origin_choice": 2, "cell": {"a": 6.082, "b": 13.933, "c": 24.8}, "sites": [["Cs", "16g", 0.125, 0.125, 0.4477], ["Mn", "8a", 0.125, 0.125, 0.125], ["Zr", "8b", 0.125, 0.125, 0.625], ["S", "32h", 0.1261, 0.2787, 0.3226]], "relaxed_in": "r²SCAN+rVV10", "starting_structure": "a calculated one from the Alexandria database"}, "values": {"magnetic_order": "antiferromagnetic", "kind_of_order_is_decided_in_this_method": true, "net_moment_μB_per_formula_unit": 0.0, "site_moments_μB": {"Mn": [4.1, -4.1], "Zr": [0.07, -0.07], "S": [0.03, -0.03]}, "list_of_orders": [{"order": "the ground state's order (spins opposed in none of the Mn–Mn pairs at 6.08 Å and half at 7.27 Å)", "energy_meV_per_magnetic_atom": -0.7}, {"order": "parallel spins", "energy_meV_per_magnetic_atom": 0}, {"order": "spins opposed in none of the Mn–Mn pairs at 6.08 Å and all at 7.27 Å", "energy_meV_per_magnetic_atom": 0.1}, {"order": "spins opposed in all of the Mn–Mn pairs at 6.08 Å and 1/4 at 7.27 Å", "energy_meV_per_magnetic_atom": 3.0}]}, "ground_state": {"method": "r²SCAN+rVV10", "program": "dft", "energy_above_hull_meV_per_atom": 83}, "notes_on_the_results": {"notes": ["By their coarse meshes of k-points, the list's energies can be several meV off.", "Spins are parallel out to 6.08 Å, and opposed in half of the Mn–Mn pairs at 7.27 Å and in all at 7.60 Å. The spins form alternating (101) layers, 3.0 Å apart. With its spins parallel, the net moment is 5.00 μB per formula unit, which counts the spin outside the spheres too.", "This is the lowest state found from five collinear starts. The list's distances and energies, per Mn, are from rougher runs with fewer k-points, on the structure relaxed from parallel spins. With the full k-points, and relaxed only where that promised a gain, this state lies 0.7 meV per Mn below parallel spins. Relaxing this order promised next to no gain, so its structure is the one to which the parallel start relaxed. The list leaves out further states, from +3.3 up."]}}